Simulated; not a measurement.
{"formula": "Mg2Si", "space_group": "Fm-3m", "property": "infrared spectrum", "method": {"name": "r²SCAN, from the harmonic vibrations at Γ and the Born charges", "program": "dft", "known_error": "In our tests of r²SCAN on 200 measured infrared and Raman lines of 41 crystals, half of the frequencies were within 1.6% and nine in ten within 7%, soft ones worst, but no intensity was compared with a measurement."}, "notes": ["By symmetry, the optical modes are T2g, seen in Raman spectra alone; and T1u, seen in infrared spectra alone.", "The lines are at their harmonic, transverse frequencies. Stability away from Γ wasn't calculated. Intensities are areas, averaged over directions and for a mole of the formula as it's written. A relative one has the largest as 100, and is null where symmetry forbids the line. Only the main shares of the kinetic energy are given. A line with no motion named may still stretch bonds."], "caution": "The crystal's structure or ground state is in some doubt; see the notes after the results.", "values": {"infrared_active_lines": 1, "strongest_line_cm-1": 284, "its_intensity_km_per_mol": 2124, "total_intensity_km_per_mol": 2124, "highest_polar_longitudinal_frequency_cm-1": 353, "lines": [{"frequency_cm-1": 265, "symmetry": "T2g", "relative_intensity": null, "raman_active": true, "kinetic_energy": "Mg 100%"}, {"frequency_cm-1": 284, "symmetry": "T1u", "relative_intensity": 100, "raman_active": false, "kinetic_energy": "Si 63%, Mg 37%", "motion": "stretches Mg–Si"}]}, "measured": ["The measured highest zone-centre phonon that isn't an LO mode is 267 cm⁻¹, at 300 K (quoted from Madelung, Semiconductors: Data Handbook, 2004).", "A measured frequency includes anharmonicity, which a harmonic one leaves out, and a mode that the measurement doesn't see can lie higher.", "Measured: zone-centre LO phonon 350 cm⁻¹ (300 K, free-carrier Drude term subtracted, dispersive Fourier reflection spectroscopy)."], "structure": {"cell": {"a": 6.338}, "sites": [["Mg", "8c", 0.25, 0.25, 0.25], ["Si", "4a", 0, 0, 0]], "relaxed_in": "r²SCAN", "starting_structure": "a measured one from the Crystallography Open Database"}, "ground_state": {"method": "r²SCAN", "program": "dft", "energy_above_hull_meV_per_atom": 0, "magnetic_order": "none"}, "notes_on_the_results": {"notes": ["The Born charges, as means over directions and each element's atoms, are 1.80 for Mg and −3.60 for Si. A flat surface's strongest phonon polariton, at which the permittivity is −1, lies at 349 cm⁻¹.", "The remaining notes are on the crystal's structure and ground state.", "In r²SCAN, a gap as narrow as this crystal's is often half the real one, or less."]}, "run_times": {"this_property": ["r²SCAN DFPT Γ-point phonons, permittivity and Born charges with their ground state (3 atoms, 6×6×6 k-mesh, 8×8×8 k-mesh for the field's response in a reduced basis): 26 s on 4 vCPUs (Intel Xeon)."]}}